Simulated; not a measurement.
{"formula": "La3Ga5ZrO14", "space_group": "P321", "property": "orbital make-up of the electronic states", "method": {"name": "r²SCAN, with Löwdin's projections of the states", "program": "our DFT code", "known_error": "In our tests on 61 crystals, our DFT code and VASP agreed within 0.05 eV on a centre and 1 point on a share nine times in ten, but another choice of orbitals often changes a share by 10 to 60% of itself, and typically moves a centre by 0.1 eV, or by 0.3 for an early metal's d and 0.7 for a metal's p."}, "notes": ["Our DFT code projects the states on free atoms' orbitals, made orthogonal by Löwdin's method, and our own script averages over energy, so counts and shares are approximate.", "A shell's centre is the mean energy of the middle 80% of its filled states, over all its element's atoms, and its marks are the means around their 10% and 90% points. Its count includes its share of the bonds, so a formally empty shell has one too.", "What a shell has below the lowest energy that is counted, as in the 2s bands of N, O and F, is left out, so its count can be short.", "Energies are from the valence-band top, and states are counted down to −12 eV, or −17 for Ga 4s. A shell may have gaps between its marks, so its centre is a mean and needn't be a level. Weight in a distant band can pull a mark far out, and the centre too.", "The shares of the highest filled and the lowest empty state are means over any states that are degenerate with them. Those within 0.3 eV can differ, since a flatter band nearby can outweigh that state.", "The d shell of La is wide enough to take in part of the neighbours' states, so its weight in the filled states can be too high.", "The f shell of La is empty in the free atom, so its count is mixed in from other states, and its weight in the filled states depends much on the projection.", "r²SCAN puts the empty f levels of La too low, so their share of the lowest empty states can be too high.", "The remaining notes are on the crystal's structure and ground state.", "The gap in r²SCAN is typically 20 to 30% too narrow, by our tests."], "caution": "Some of these results are doubtful; see the notes after them.", "values": {"filled_shells": {"La 5d": {"electrons_per_atom": 1.1, "centre_eV": -2.08, "lower_mark_eV": -4.1, "upper_mark_eV": -0.7}, "La 4f": {"electrons_per_atom": 0.2, "centre_eV": -1.28, "lower_mark_eV": -3.5, "upper_mark_eV": -0.3}, "Ga 4s": {"electrons_per_atom": 0.5, "centre_eV": -4.96, "lower_mark_eV": -6.9, "upper_mark_eV": -3.4}, "Ga 4p": {"electrons_per_atom": 0.8, "centre_eV": -2.86, "lower_mark_eV": -4.7, "upper_mark_eV": -1.4}, "Zr 4d": {"electrons_per_atom": 1.7, "centre_eV": -2.61, "lower_mark_eV": -4.4, "upper_mark_eV": -1.0}, "O 2p": {"electrons_per_atom": 4.9, "centre_eV": -1.63, "lower_mark_eV": -4.0, "upper_mark_eV": -0.3}}, "shares_within_0.3_eV_of_the_valence_band_top_percent": {"O 2p": 94, "La 5d": 1, "La 4f": 1, "Zr 4d": 1, "the rest": 3}, "shares_within_0.3_eV_of_the_conduction_band_bottom_percent": {"Ga 4s": 21, "Zr 4d": 9, "O 2p": 9, "La 4f": 5, "La 5d": 2, "Ga 4p": 2, "the rest": 52}, "shares_of_the_highest_filled_state_percent": {"O 2p": 96, "La 4f": 1, "La 5d": 1, "the rest": 2}, "shares_of_the_lowest_empty_state_percent": {"Ga 4s": 22, "O 2p": 7, "Zr 4d": 7, "La 4f": 3, "La 5d": 1, "the rest": 60}}, "structure": {"cell": {"a": 8.301, "c": 5.168}, "sites": [["La", "3e", 0.4267, 0, 0], ["Ga", "2d", "1/3", "2/3", 0.469], ["Ga", "3f", 0.7529, 0, 0.5], ["Zr", "1a", 0, 0, 0], ["O", "2d", "1/3", "2/3", 0.818], ["O", "6g", 0.083, 0.2295, 0.7551], ["O", "6g", 0.1467, 0.6875, 0.3032]], "relaxed_in": "r²SCAN", "starting_structure": "a calculated one from the Materials Project"}, "ground_state": {"method": "r²SCAN", "program": "our DFT code", "energy_above_hull_meV_per_atom": 4, "magnetic_order": "none"}, "notes_on_the_results": {"notes": ["The rest of the states lies in shells that aren't named, such as most elements' outer s, or in no orbital, as between the atoms. At the conduction-band bottom it is so large that the named shells are a poor description. Most metals' empty p shells aren't projected on, so their neighbours' counts and shares take in part of that weight."]}, "run_times": {"this_property": ["Our DFT code, r²SCAN single point with density of states (23 atoms, 80 k-points, 704-point k-mesh for the density of states): 48 s on 16 vCPUs (AMD EPYC)."]}}